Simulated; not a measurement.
{"formula": "MnGeN2", "space_group": "Pna2_1", "property": "effective masses", "method": {"name": "r²SCAN without spin–orbit coupling or phonons, as the bare bands' conductivity masses, averaged over each edge's carriers at 300 K", "program": "The DFT code and BoltzTraP2 26.3.1", "known_error": "We have no test on magnets, whose masses depend strongly on the functional."}, "notes": ["A carrier's mass is the harmonic mean over directions.", "The distance to the next band is the least at one k-point, among the states within 0.1 eV of the edge.", "The moments are held in their order, which a real crystal may have lost at 300 K. Another order, even of nearly the same energy, can halve or double a heavy mass.", "Coordinates of k are in the reciprocal axes of the conventional cell.", "The remaining notes are on the crystal's structure and ground state.", "A real form can lie above another if it is made at high pressure or temperature. DFT can also misrank two forms, as r²SCAN puts rutile above anatase, and hcp Co above bcc.", "r²SCAN can choose the wrong magnetic order, or give one to a crystal that really has none."], "caution": "Some of these results are doubtful; see the notes after them.", "structure": {"cell": {"a": 5.451, "b": 6.61, "c": 5.256}, "sites": [["Mn", "4a", 0.0781, 0.125, 0], ["Ge", "4a", 0.0722, 0.625, 0.0008], ["N", "4a", 0.0625, 0.6048, 0.355], ["N", "4a", 0.1018, 0.1459, 0.3978]], "relaxed_in": "r²SCAN", "starting_structure": "a calculated one from the Materials Project"}, "values": {"electron_mass_mₑ": 0.32, "electron_masses_by_direction_mₑ": {"along c": 0.3, "along b": 0.32, "along a": 0.35}, "electron_density_of_states_mass_mₑ": 0.31, "effective_density_of_conduction_states_at_300_K_per_cm3": 4.4e+18, "conduction_bottom_at": "Γ", "distance_to_the_next_conduction_band_of_its_spin_eV": 1.13, "hole_mass_mₑ": 1.7, "hole_masses_by_direction_mₑ": {"along c": 0.71, "along b": 3.6, "along a": 8.2}, "hole_density_of_states_mass_mₑ": 3.0, "effective_density_of_valence_states_at_300_K_per_cm3": 1.3e+20, "valence_top_at": "zone-boundary point k = (0, 0.5, 0.5)", "distance_to_the_next_valence_band_of_its_spin_eV": 0.1}, "ground_state": {"method": "r²SCAN", "program": "dft", "energy_above_hull_meV_per_atom": 7, "magnetic_order": "antiferromagnetic"}, "notes_on_the_results": {"notes": ["The gap of these bands, 1.63 eV, is well under HSE06's, 2.81, but HSE06 can overstate the gaps of such compounds, so either may be the nearer.", "The remaining notes are on the crystal's structure and ground state.", "The crystal lies 7 meV per atom above another structure of this formula, one from our own calculations in space group I-42d.", "Without a U, the gap in r²SCAN of a compound with moments on an open d shell can be several times too narrow."]}, "run_times": {"this_property": ["r²SCAN single point with band energies, 5 runs (16 atoms, 200 k-points, spin-polarised): from 33 s (bands at 86 k-points) to 56 s (bands at 320 k-points) on 16 vCPUs (AMD EPYC), summing to 3.8 min.", "BoltzTraP2, band interpolation and Boltzmann transport (16 atoms, 8 bands, 604 irreducible k-points): 6 s on 4 vCPUs (AMD EPYC).", "Together these used 61 vCPU-minutes."]}}